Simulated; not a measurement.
{"property": "migration barrier, by several methods", "host": "BAs", "host_structure": "zinc-blende", "defect": "interstitial Ti", "charge": 1, "unpaired_electrons": 3, "definition": "The highest point of the lowest path that was found on which the guest can travel without end in at least one direction, counted from the defect's lowest form (a form is a relaxed local minimum), at a fixed charge and spin. As for diffusion in equilibrium, the path needn't pass through that form, though a guest that starts there has to get out of it first. The guest may take a host atom's site while that atom stays beside it (within 3.3 Å for the lowest form, unless the path has a lower one, and about 4.7 Å on the way, or 0.3 Å more in the larger cell). It leaves out the energy to form the defect, and any trapping at others. That path is r²SCAN's, for travel in all three dimensions. A rough first look in r²SCAN tried the charges +4, +3, +2, +1 and 0. This one was taken as the lowest of those over part of the gap. It needn't be the stable one at a given Fermi level.", "in_every_method": "The structures are r²SCAN's, in fixed supercells on the host's r²SCAN lattice, and the other methods' values are at those. A method shares the doubts of those that it builds on. There is no zero-point, thermal or spin–orbit term, and the two functionals have no added dispersion term. The number of unpaired electrons is held. A charged cell has a uniform background, and no correction, which would nearly cancel in a barrier.", "check_against_measurements": "Only the two functionals were set against measurements of anything like this defect. The search can miss a lower form or path, which no later method would mend, and a measured barrier can include trapping or be along a harder direction.", "methods": [{"method": "r²SCAN", "program": "dft", "how": "Plane-wave PAW DFT, on the host's r²SCAN lattice, with the supercell fixed and all atoms free. Forms were relaxed from many starts and joined by climbing-image elastic bands, in r²SCAN at 420 eV, in 64 sites with 2×2×2 k-points. The search then went on from its low forms and hops in 216 sites with one mean-value k-point. In all it took 102 relaxations and 48 bands in r²SCAN. r²SCAN's barrier is from single points on the deciding structures, at 520 eV with 2×2×2 k-points. Those runs were made earlier, and aren't among the times below.", "known_error": "It missed 10 loosely measured barriers of interstitials, most in nitrides, by 0.43 eV on average (at worst 1.15 too low).", "doubts": ["Some of these results are doubtful; see the notes after them."], "barrier_eV": 3.35, "notes_on_the_results": {"doubts": ["If the spin changes on the way, to 1 unpaired electrons, the barrier in r²SCAN could be as low as 2.75 eV. The crossing between the spins wasn't calculated.", "If the spin changes on the way, to 1 unpaired electrons, the barrier in HSE06 could be as low as 2.76 eV. The crossing between the spins wasn't calculated. That was in the earlier runs, in which HSE06 also relaxed the structures."]}}, {"method": "HSE06", "program": "dft", "how": "r²SCAN's value, plus the change from r²SCAN to HSE06 in self-consistent single points, in 64 sites at 520 eV with 2×2×2 k-points.", "known_error": "With its own structures it did about as well as r²SCAN on those.", "barrier_eV": 3.4}, {"method": "RPA+ on r²SCAN's orbitals", "program": "dft", "how": "r²SCAN's value, plus the change from r²SCAN to exact exchange with random-phase correlation and a local short-range correction, evaluated once on r²SCAN's orbitals. That is for the whole cell of 64 sites at 500 eV, without the cores' correlation, at the one k-point (½, ½, 0).", "known_error": "It wasn't checked on this sort of defect, and was no nearer than r²SCAN to other guests' measured barriers. Another k-point moved its change by up to 0.24 eV in a test with a small gap, and by 0.03 or less in four others.", "barrier_eV": 3.37, "each_run_with_its_scf": ["15.4 minutes on 32 vCPUs, with 22 GiB", "18.5 minutes on 32 vCPUs, with 23 GiB"]}, {"method": "RPA+ on HSE06's orbitals", "program": "dft", "how": "HSE06's value, plus the change from HSE06 to exact exchange with random-phase correlation and a local short-range correction, evaluated once on HSE06's orbitals. That is for the whole cell of 64 sites at 500 eV, without the cores' correlation, at the one k-point (½, ½, 0).", "known_error": "It wasn't checked on this sort of defect, and was no nearer than r²SCAN to other guests' measured barriers. Other k-points moved its change by up to 0.05 eV in five hops in Si and Ge.", "barrier_eV": 3.37, "each_run_with_its_scf": ["20.8 minutes on 32 vCPUs, with 28 GiB", "22.0 minutes on 32 vCPUs, with 28 GiB"]}, {"method": "CCSD(T) embedded in RPA+", "program": "dft", "how": "The value in RPA+ on HSE06's orbitals, plus the change when coupled cluster with singles, doubles and perturbative triples replaces it for 65 electrons on and around 1 Ti, 4 B and 3 As, in the same cell and at the same k-point. It keeps about 8 to 11 virtual natural orbitals for each occupied one, with an MP2 correction for more. The rest of the crystal stays in RPA+.", "known_error": "It wasn't checked on this sort of defect, and was no nearer than r²SCAN to other guests' measured barriers. A larger region or more virtual orbitals moved it by up to 0.03 eV in five simple closed-shell hops.", "doubts": ["Some of these results are doubtful; see the notes after them."], "barrier_eV": 3.35, "each_run_with_its_scf_and_rpa": ["103.2 minutes on 60 vCPUs, with 60 GiB", "92.2 minutes on 60 vCPUs, with 94 GiB"], "notes_on_the_results": {"doubts": ["The region's orbitals weren't clearly set apart from the rest in both structures, so the two regions may not be alike.", "The program warned of embedding_orbital_count_uncertain, as given below."]}}], "warnings_in_those_runs": {"correlation_precision": "With these settings, the correlated method runs partly below double precision.", "embedding_orbital_count_uncertain": "The ccsd_t region doesn't have a well-defined number of occupied orbitals, so its energy can jump between runs."}, "structures": {"about": "r²SCAN's places in the smaller cell, in Å, of the atoms near the change, at the minimum and then at the saddle, where like atoms are paired by nearness. The saddle needn't lie beside the minimum, so the arrows needn't show a single hop, and an atom's periodic image may be nearer to the guest than the place that is shown. A star marks CCSD(T)'s region.", "unit_cell_ang": [[4.784, 0.0, 0.0], [0.0, 4.784, 0.0], [0.0, 0.0, 4.784]], "supercell_ang": [[0.0, 0.0, 9.568], [9.568, 0.0, 0.0], [0.0, 9.568, 0.0]], "atoms": ["Ti* 0.00 0.00 0.00 → 0.69 0.70 -0.71", "B* 1.24 -1.24 -1.24 → 1.31 -1.34 -1.20", "B* -1.24 1.24 -1.24 → -1.34 1.31 -1.20", "B* 1.24 1.24 1.24 → 1.22 1.22 1.32", "B* -1.24 -1.24 1.24 → -1.17 -1.17 1.18", "As* 0.00 0.00 -2.53 → -0.08 -0.08 -2.71", "As* 2.53 0.00 0.00 → 2.69 -0.14 0.08", "As* 0.00 2.53 0.00 → -0.14 2.69 0.08", "As 0.00 -2.53 0.00 → 0.02 -2.41 0.00", "As -2.53 0.00 0.00 → -2.41 0.02 0.00", "As 0.00 0.00 2.53 → 0.00 0.00 2.43", "As 2.39 2.39 -2.40 → 2.35 2.35 -2.38", "B 1.22 3.62 -1.22 → 1.18 3.64 -1.19", "B 3.62 1.22 -1.22 → 3.64 1.18 -1.19", "B 1.22 1.22 -3.62 → 1.19 1.19 -3.69"]}, "run_times": ["r²SCAN single point, in the DFT code, 2 runs (65 atoms): 36 to 39 s each on 16 vCPUs (AMD EPYC).", "HSE06 single point, in the DFT code, 2 runs (65 atoms): 167 to 220 s each on 16 vCPUs (AMD EPYC).", "RPA+ single point on r²SCAN's orbitals, in the DFT code, 2 runs (65 atoms): 926 to 1,114 s each on 32 vCPUs (AMD EPYC).", "RPA+ single point on HSE06's orbitals, in the DFT code, 2 runs (65 atoms): 1,247 to 1,320 s each on 32 vCPUs (AMD EPYC).", "CCSD(T) within RPA+ single point on HSE06's orbitals, in the DFT code, 2 runs (65 atoms): 5,530 to 6,192 s each on 60 vCPUs (Intel Xeon)."]}